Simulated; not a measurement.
{"formula": "Y2Au2Bi", "space_group": "P4/mbm", "property": "Mössbauer parameters", "of": {"nucleus": "197Au"}, "method": {"name": "r²SCAN+rVV10", "program": "dft", "known_error": "Those of linear gold(I) were 11 to 38% too small, and those of square-planar gold(III) up to 1.9 mm/s off, most of all where the measured one is near zero."}, "notes": ["Spin–orbit coupling is left out, which can move the gradients at and beside Au and Bi. In our tests it moved some heavy elements' by next to nothing, and Bi's in Bi₂Se₃ by over half.", "The line was fitted to shifts from −1.47 to +2.45 mm/s, so one outside that range may be further off."], "structure": {"cell": {"a": 7.794, "c": 3.97}, "sites": [["Y", "4g", 0.1692, 0.6692, 0], ["Au", "4h", 0.374, 0.874, 0.5], ["Bi", "2b", 0, 0, 0.5]], "relaxed_in": "r²SCAN+rVV10", "starting_structure": "a calculated one from the Alexandria database"}, "values": {"sites": {"Au": {"isomer_shift_mm_per_s": null, "quadrupole_splitting_mm_per_s": 1.3, "Vzz_1e21_V_per_m2": 11.3, "asymmetry": 0.7, "Vzz_axis": "at right angles to c"}}}, "ground_state": {"method": "r²SCAN+rVV10", "program": "dft", "energy_above_hull_meV_per_atom": 117, "magnetic_order": "none"}, "notes_on_the_results": {"notes": ["The parameters are for atoms at rest. Velocities are for the γ ray of 77.3 keV. The splitting has the sign of eQVzz, for the ground level's tabulated quadrupole moment Q of +547 mb (Stone, IAEA, INDC(NDS)-0833, 2021).", "At Au the isomer shift comes out as +6.01 mm/s.", "By Löwdin's projections in the DFT code, Au's d orbitals hold 9.60 electrons, and dxy + dx²−y² − (dxz + dyz)/2 − dz² is −0.01, with z along the axis of Vzz. These counts move charge from anions to cations, so they compare only between sites with like neighbours, and to about 0.03 electron. A positive imbalance makes Vzz more positive, but uneven p orbitals, which aren't counted, often outweigh it.", "The isomer shift is against a source in Pt, from the density at the nucleus by a straight line that is fitted to the measured shifts of 12 sites. It misses those by nearly a fifth of their range, so the shift isn't given as a value."]}, "run_times": {"this_property": ["r²SCAN+rVV10 single point with electric field gradients (10 atoms, 1,664 k-points): 50 s on 4 vCPUs (Intel Xeon).", "r²SCAN+rVV10 single point with electric field gradients on a coarser k-mesh as a check (10 atoms, 704 k-points): 50 s on 4 vCPUs (Intel Xeon).", "r²SCAN+rVV10 single point (10 atoms, 400 k-points): 48 s on 4 vCPUs (Intel Xeon).", "Together these used 9.9 vCPU-minutes."]}}